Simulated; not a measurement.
{"formula": "VSb2", "space_group": "I4/mcm", "property": "altermagnetism and spin splitting", "method": {"name": "r²SCAN", "program": "dft", "known_error": "Its classing of a given order agreed with a second analysis for all 137 antiferromagnets in our tests, so it is as sure as the calculated order and structure."}, "notes": ["The values leave out spin–orbit coupling.", "The remaining notes are on the crystal's structure and ground state.", "A real form can lie above another if it is made at high pressure or temperature. DFT can also misrank two forms, as r²SCAN puts rutile above anatase, and hcp Co above bcc.", "r²SCAN can give a metal moments that are too large, or that the real one lacks, and can choose the wrong order.", "r²SCAN's large moments on V made several metals' volumes over 5% too large in our tests."], "caution": "The crystal's structure or ground state is in some doubt; see the notes after the results.", "values": {"is_altermagnet": false, "largest_spin_moment_within_a_sphere_μB": 2.14}, "structure": {"cell": {"a": 6.542, "c": 5.999}, "sites": [["V", "4a", 0, 0, 0.25], ["Sb", "8h", 0.1546, 0.6546, 0]], "relaxed_in": "r²SCAN", "starting_structure": "a measured one from the Crystallography Open Database"}, "ground_state": {"method": "r²SCAN", "program": "dft", "energy_above_hull_meV_per_atom": 105, "magnetic_order": "antiferromagnetic"}, "notes_on_the_results": {"notes": ["In the calculated order, spins are opposed in all of the V–V pairs at 3.00 Å. The real crystal's pattern can be another.", "It isn't an altermagnet, since a translation takes one spin's atoms to the other's, which makes the two spins' bands the same at every k-point. None of the orders that were searched is one.", "The remaining notes are on the crystal's structure and ground state.", "Its volume ends 6% larger and its cell's c ends 6% longer than in the measured structure from which it began, which is beyond the usual error.", "Another structure of this formula, one built by analogy with a form of CrSb₂, in space group Pnnm, lies 50 meV per atom below the crystal."]}}